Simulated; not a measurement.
{"formula": "Hf3N4", "space_group": "I-43d", "property": "the elastic constants, and the bulk, shear and Young's moduli", "method": {"name": "small strains, starting from the crystal as relaxed in revPBE", "program": "our DFT code", "run_in": "revPBE", "as_run": ["Our DFT code strained the relaxed crystal, in revPBE."], "in_general": "The cell is strained slightly along each independent direction, its atoms are relaxed, and the elastic constants are read from the stresses, in the ground state's own method and magnetic order. The moduli are Hill's means for a dense polycrystal at 0 K. They say how a perfect crystal gives at first, and nothing of when it yields or breaks. Our DFT code, VASP or ABINIT gives the forces and stresses, and our own scripts fit the constants to them. Outside our DFT code they also relax the atoms, and they correct VASP's stress for its cutoff."}, "notes": ["Our DFT code strained the relaxed crystal, in revPBE."], "values": {"bulk_modulus_in_GPa": 185, "shear_modulus_in_GPa": 102, "Young's_modulus_in_GPa": 258}, "structure": {"cell": {"a": 6.772}, "sites": [["Hf", "12a", 0.375, 0, 0.25], ["N", "16c", 0.0649, 0.0649, 0.0649]], "relaxed_in": "revPBE", "starting_structure": "a measured one from the Crystallography Open Database"}, "notes_on_the_results": {"notes": ["Elastic constants in GPa (atoms relaxed under strains of about 1%): C₁₁ = 344, C₁₂ = 105, C₄₄ = 91.4.", "A polycrystal, by Hill's mean: bulk modulus 185 GPa, shear modulus 102 GPa, Young's modulus 258 GPa, Poisson's ratio 0.27."]}, "run_times": {"this_calculation": ["Our DFT code, revPBE relaxation in a fixed cell for the elastic constants, 3 runs (14 atoms, 5×5×5 k-mesh): from 7 s (1 step) to 45 s (5 steps) on 4 vCPUs, summing to 80 s."]}}